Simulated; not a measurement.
{"series": "Fluorite oxides with 2 Al on cation sites and 1 anion vacancy, in a cell of 32 formula units, as a (001) film at +1% strain", "what_changes": "the host", "about": "These values are gathered from the members' own records, and the series may have further members that aren't given here. A pair of members is compared in the methods that have both. The methods disagree on it if two put it in opposite orders, each by more than any stated margin, and it's otherwise too close to tell if one is within that margin. Signs are counted likewise. A percentage is null where the mean size is within the margin. Agreement between methods doesn't show that they're right.", "quantities": [{"quantity": "the monoclinic (P2₁/c) phase's energy over that of the polar phase in the film's named orientation, in meV per formula unit", "methods_and_checks": ["DFT, from structures that the learned potential PET-MAD proposed. Each semilocal functional has its own relaxations, and any other method is a single point on those of r²SCAN+rVV10. A film is a bulk cell, strained from its own composition's stress-free polar phase. This phase takes its lowest orientation on that plane in r²SCAN+rVV10, while the polar one that it's set against isn't turned. The other methods mostly keep that orientation, which needn't be their lowest. The nearest checks against measurements follow, for r²SCAN+rVV10. The tetragonal phase's energy over the monoclinic's at 0 K, against the heats of that change in hot HfO2 and ZrO2: 28% too high on 2 values (mark 30%); the change is 98% off. This missed our marks. Whether the dopants with which one lab found a high remanent polarisation (Y, La, Sr, Ba, Nd, Sm and Er) favour polar over monoclinic HfO2, at 6.25%, more than those with a low one (Al, Ga, In, Mg, Co and Ni): 42 of 42 pairs go the right way. This met our marks. The order within either group wasn't tested. Which way HfO2's phases move with more Y, Sr, Ba, Mg or Ce, against experiment: 5 of 6 go the right way. This met our marks. The wrong one is Mg's."], "members": [{"member": "Hf0.5Zr0.5O2", "r²SCAN+rVV10": -32.9, "r²SCAN": -50.5, "PBEsol": -49.3, "LDA": -35.7, "HSE06": -60.1}, {"member": "HfO2", "r²SCAN+rVV10": -41.0, "r²SCAN": -59.1, "PBEsol": -55.5, "LDA": -43.6, "HSE06": -59.1}, {"member": "ZrO2", "r²SCAN+rVV10": -28.0, "r²SCAN": -44.8, "PBEsol": -44.6, "LDA": -30.1, "HSE06": -61.6}], "agreement": {"margin": 2.0, "all methods": {"on_each_member's_sign": {"agree": 3, "disagree": 0}, "on_each_pair's_order": {"agree": 0, "disagree": 1, "too_close_to_tell": 2}}, "r²SCAN against r²SCAN+rVV10": {"on_each_member's_sign": {"agree": 3, "disagree": 0}, "on_each_pair's_order": {"agree": 3, "disagree": 0}, "mean_difference": -17.5, "mean_absolute_difference_as_percent_of_the_mean_size": 51.5, "mean_absolute_difference_in_changes_between_members_as_percent_of_their_mean_size": 10.0}, "PBEsol against r²SCAN+rVV10": {"on_each_member's_sign": {"agree": 3, "disagree": 0}, "on_each_pair's_order": {"agree": 3, "disagree": 0}, "mean_difference": -15.8, "mean_absolute_difference_as_percent_of_the_mean_size": 46.6, "mean_absolute_difference_in_changes_between_members_as_percent_of_their_mean_size": 16.2}, "LDA against r²SCAN+rVV10": {"on_each_member's_sign": {"agree": 3, "disagree": 0}, "on_each_pair's_order": {"agree": 3, "disagree": 0}, "mean_difference": -2.5, "mean_absolute_difference_as_percent_of_the_mean_size": 7.4, "mean_absolute_difference_in_changes_between_members_as_percent_of_their_mean_size": 5.4}, "HSE06 against r²SCAN+rVV10": {"on_each_member's_sign": {"agree": 3, "disagree": 0}, "on_each_pair's_order": {"agree": 0, "disagree": 1, "too_close_to_tell": 2}, "mean_difference": -26.3, "mean_absolute_difference_as_percent_of_the_mean_size": 77.4, "mean_absolute_difference_in_changes_between_members_as_percent_of_their_mean_size": 119.2}}}, {"quantity": "the tetragonal (P4₂/nmc) phase's energy over that of the polar phase in the film's named orientation, in meV per formula unit", "methods_and_checks": ["DFT, from structures that the learned potential PET-MAD proposed. Each semilocal functional has its own relaxations, and any other method is a single point on those of r²SCAN+rVV10. A film is a bulk cell, strained from its own composition's stress-free polar phase. This phase takes its lowest orientation on that plane in r²SCAN+rVV10, while the polar one that it's set against isn't turned. The other methods mostly keep that orientation, which needn't be their lowest. The nearest checks against measurements follow, for r²SCAN+rVV10. The tetragonal phase's energy over the monoclinic's at 0 K, against the heats of that change in hot HfO2 and ZrO2: 28% too high on 2 values (mark 30%); the change is 98% off. This missed our marks. Whether the dopants with which one lab found a high remanent polarisation (Y, La, Sr, Ba, Nd, Sm and Er) favour polar over monoclinic HfO2, at 6.25%, more than those with a low one (Al, Ga, In, Mg, Co and Ni): 42 of 42 pairs go the right way. This met our marks. The order within either group wasn't tested. Which way HfO2's phases move with more Y, Sr, Ba, Mg or Ce, against experiment: 5 of 6 go the right way. This met our marks. The wrong one is Mg's."], "members": [{"member": "Hf0.5Zr0.5O2", "note": "Its own record lists a doubt. The cell that is listed as tetragonal is so only on average. It has distorted with the cell's own period, and only 42% of the Hf and Zr that could have eight bonds keep them. An undistorted tetragonal phase would lie higher. In r²SCAN, the tetragonal phase distorted past our own limits for counting it as that phase.", "r²SCAN+rVV10": 8.9, "PBEsol": 5.2, "LDA": 7.7, "HSE06": 3.3}, {"member": "HfO2", "note": "Its own record lists a doubt. The cell that is listed as tetragonal is so only on average. It has distorted with the cell's own period, and only 46% of the Hf and Zr that could have eight bonds keep them. An undistorted tetragonal phase would lie higher.", "r²SCAN+rVV10": 23.9, "r²SCAN": 22.6, "PBEsol": 24.4, "LDA": 23.3, "HSE06": 20.5}, {"member": "ZrO2", "note": "Its own record lists a doubt. The cell that is listed as tetragonal is so only on average. It has distorted with the cell's own period, and only 42% of the Hf and Zr that could have eight bonds keep them. An undistorted tetragonal phase would lie higher. In PBEsol, the tetragonal phase distorted past our own limits for counting it as that phase.", "r²SCAN+rVV10": -0.7, "r²SCAN": -27.2, "LDA": -2.7, "HSE06": -1.6}], "agreement": {"margin": 2.0, "all methods": {"on_each_member's_sign": {"agree": 2, "disagree": 0, "too_close_to_tell": 1}, "on_each_pair's_order": {"agree": 3, "disagree": 0}}, "LDA against r²SCAN+rVV10": {"on_each_member's_sign": {"agree": 2, "disagree": 0, "too_close_to_tell": 1}, "on_each_pair's_order": {"agree": 3, "disagree": 0}, "mean_difference": -1.27, "mean_absolute_difference_as_percent_of_the_mean_size": 11.3, "mean_absolute_difference_in_changes_between_members_as_percent_of_their_mean_size": 5.7}, "HSE06 against r²SCAN+rVV10": {"on_each_member's_sign": {"agree": 2, "disagree": 0, "too_close_to_tell": 1}, "on_each_pair's_order": {"agree": 3, "disagree": 0}, "mean_difference": -3.3, "mean_absolute_difference_as_percent_of_the_mean_size": 29.6, "mean_absolute_difference_in_changes_between_members_as_percent_of_their_mean_size": 19.1}, "PBEsol against r²SCAN+rVV10": {"on_each_member's_sign": {"agree": 2, "disagree": 0}, "on_each_pair's_order": {"agree": 1, "disagree": 0}, "mean_difference": -1.6, "mean_absolute_difference_as_percent_of_the_mean_size": 12.8, "mean_absolute_difference_in_changes_between_members_as_percent_of_their_mean_size": 28.0}, "r²SCAN against r²SCAN+rVV10": {"on_each_member's_sign": {"agree": 1, "disagree": 0, "too_close_to_tell": 1}, "on_each_pair's_order": {"agree": 1, "disagree": 0}, "mean_difference": -13.9, "mean_absolute_difference_as_percent_of_the_mean_size": 113.0, "mean_absolute_difference_in_changes_between_members_as_percent_of_their_mean_size": 102.4}}}, {"quantity": "the best-oriented polar phase's energy over that of the polar phase in the film's named orientation, in meV per formula unit", "methods_and_checks": ["DFT, from structures that the learned potential PET-MAD proposed. Each semilocal functional has its own relaxations, and any other method is a single point on those of r²SCAN+rVV10. A film is a bulk cell, strained from its own composition's stress-free polar phase. This phase takes its lowest orientation on that plane in r²SCAN+rVV10, while the polar one that it's set against isn't turned. The other methods mostly keep that orientation, which needn't be their lowest. The nearest checks against measurements follow, for r²SCAN+rVV10. The tetragonal phase's energy over the monoclinic's at 0 K, against the heats of that change in hot HfO2 and ZrO2: 28% too high on 2 values (mark 30%); the change is 98% off. This missed our marks. Whether the dopants with which one lab found a high remanent polarisation (Y, La, Sr, Ba, Nd, Sm and Er) favour polar over monoclinic HfO2, at 6.25%, more than those with a low one (Al, Ga, In, Mg, Co and Ni): 42 of 42 pairs go the right way. This met our marks. The order within either group wasn't tested. Which way HfO2's phases move with more Y, Sr, Ba, Mg or Ce, against experiment: 5 of 6 go the right way. This met our marks. The wrong one is Mg's."], "members": [{"member": "Hf0.5Zr0.5O2", "r²SCAN+rVV10": -5.0, "r²SCAN": -5.0, "PBEsol": -4.7, "LDA": -4.6, "HSE06": -4.1}, {"member": "HfO2", "r²SCAN+rVV10": -5.2, "r²SCAN": -5.2, "PBEsol": -4.8, "LDA": -4.9, "HSE06": -2.5}, {"member": "ZrO2", "r²SCAN+rVV10": -4.4, "r²SCAN": -4.4, "PBEsol": -4.1, "LDA": -3.9, "HSE06": -4.9}], "agreement": {"margin": 2.0, "all methods": {"on_each_member's_sign": {"agree": 3, "disagree": 0}, "on_each_pair's_order": {"agree": 0, "disagree": 0, "too_close_to_tell": 3}}, "r²SCAN against r²SCAN+rVV10": {"on_each_member's_sign": {"agree": 3, "disagree": 0}, "on_each_pair's_order": {"agree": 0, "disagree": 0, "too_close_to_tell": 3}, "mean_difference": 0.0, "mean_absolute_difference_as_percent_of_the_mean_size": 0.0, "mean_absolute_difference_in_changes_between_members_as_percent_of_their_mean_size": null}, "PBEsol against r²SCAN+rVV10": {"on_each_member's_sign": {"agree": 3, "disagree": 0}, "on_each_pair's_order": {"agree": 0, "disagree": 0, "too_close_to_tell": 3}, "mean_difference": 0.333, "mean_absolute_difference_as_percent_of_the_mean_size": 6.8, "mean_absolute_difference_in_changes_between_members_as_percent_of_their_mean_size": null}, "LDA against r²SCAN+rVV10": {"on_each_member's_sign": {"agree": 3, "disagree": 0}, "on_each_pair's_order": {"agree": 0, "disagree": 0, "too_close_to_tell": 3}, "mean_difference": 0.4, "mean_absolute_difference_as_percent_of_the_mean_size": 8.2, "mean_absolute_difference_in_changes_between_members_as_percent_of_their_mean_size": null}, "HSE06 against r²SCAN+rVV10": {"on_each_member's_sign": {"agree": 3, "disagree": 0}, "on_each_pair's_order": {"agree": 0, "disagree": 0, "too_close_to_tell": 3}, "mean_difference": 1.03, "mean_absolute_difference_as_percent_of_the_mean_size": 28.1, "mean_absolute_difference_in_changes_between_members_as_percent_of_their_mean_size": null}}}, {"quantity": "the polar phase's gap, in eV", "methods_and_checks": ["DFT, from structures that the learned potential PET-MAD proposed. Each semilocal functional has its own relaxations, and any other method is a single point on those of r²SCAN+rVV10. A film is a bulk cell, strained from its own composition's stress-free polar phase. The gap counts a defect's level. The nearest checks against measurements follow. The HSE06 gap, against a film of Hf0.5Zr0.5O2: 6% too high on 1 value (mark 10%). This met our marks."], "members": [{"member": "Hf0.5Zr0.5O2", "r²SCAN+rVV10": 3.98, "r²SCAN": 4.01, "PBEsol": 3.55, "LDA": 3.56, "HSE06": 5.11}, {"member": "HfO2", "r²SCAN+rVV10": 4.2, "r²SCAN": 4.24, "PBEsol": 3.74, "LDA": 3.72, "HSE06": 5.34}, {"member": "ZrO2", "r²SCAN+rVV10": 3.99, "r²SCAN": 4.01, "PBEsol": 3.55, "LDA": 3.56, "HSE06": 5.1}], "agreement": {"margin": 0.03, "all methods": {"on_each_member's_sign": {"agree": 3, "disagree": 0}, "on_each_pair's_order": {"agree": 2, "disagree": 0, "too_close_to_tell": 1}}, "r²SCAN against r²SCAN+rVV10": {"on_each_member's_sign": {"agree": 3, "disagree": 0}, "on_each_pair's_order": {"agree": 2, "disagree": 0, "too_close_to_tell": 1}, "mean_difference": 0.03, "mean_absolute_difference_as_percent_of_the_mean_size": 0.7, "mean_absolute_difference_in_changes_between_members_as_percent_of_their_mean_size": 9.1}, "PBEsol against r²SCAN+rVV10": {"on_each_member's_sign": {"agree": 3, "disagree": 0}, "on_each_pair's_order": {"agree": 2, "disagree": 0, "too_close_to_tell": 1}, "mean_difference": -0.443, "mean_absolute_difference_as_percent_of_the_mean_size": 10.9, "mean_absolute_difference_in_changes_between_members_as_percent_of_their_mean_size": 13.6}, "LDA against r²SCAN+rVV10": {"on_each_member's_sign": {"agree": 3, "disagree": 0}, "on_each_pair's_order": {"agree": 2, "disagree": 0, "too_close_to_tell": 1}, "mean_difference": -0.443, "mean_absolute_difference_as_percent_of_the_mean_size": 10.9, "mean_absolute_difference_in_changes_between_members_as_percent_of_their_mean_size": 27.3}, "HSE06 against r²SCAN+rVV10": {"on_each_member's_sign": {"agree": 3, "disagree": 0}, "on_each_pair's_order": {"agree": 2, "disagree": 0, "too_close_to_tell": 1}, "mean_difference": 1.13, "mean_absolute_difference_as_percent_of_the_mean_size": 27.8, "mean_absolute_difference_in_changes_between_members_as_percent_of_their_mean_size": 13.6}}}, {"quantity": "the barrier to uniform reversal by the tetragonal structure, in meV per formula unit", "methods_and_checks": ["DFT, from structures that the learned potential PET-MAD proposed. Each semilocal functional has its own relaxations, and any other method is a single point on those of r²SCAN+rVV10. A film is a bulk cell, strained from its own composition's stress-free polar phase. A barrier is its top over the starting state, so it leaves out the larger climb from any lower structure on the way. Barriers have no measured values. The nearest checks against measurements follow, for r²SCAN+rVV10. The steepest slope of a uniform reversal's energy against its polarisation, on the route where it's least, against the coercive fields along c of (111) HfO2 films with Ce, Y or Zr: 7.7 times as large on 5 values (mark 50%). This missed our marks. Films switch by nuclei and moving walls."], "members": [{"member": "Hf0.5Zr0.5O2", "r²SCAN+rVV10": 42.2, "r²SCAN": 35.9, "PBEsol": 39.6, "LDA": 46.3, "HSE06": 36.3}, {"member": "HfO2", "r²SCAN+rVV10": 48.6, "r²SCAN": 38.6, "PBEsol": 42.3, "LDA": 54.8, "HSE06": 41.8}, {"member": "ZrO2", "note": "No value, as the reversed state relaxed to a structure nearer to the tetragonal phase."}], "agreement": {"margin": 2.0, "all methods": {"on_each_member's_sign": {"agree": 2, "disagree": 0}, "on_each_pair's_order": {"agree": 1, "disagree": 0}}, "r²SCAN against r²SCAN+rVV10": {"on_each_member's_sign": {"agree": 2, "disagree": 0}, "on_each_pair's_order": {"agree": 1, "disagree": 0}, "mean_difference": -8.15, "mean_absolute_difference_as_percent_of_the_mean_size": 18.0, "mean_absolute_difference_in_changes_between_members_as_percent_of_their_mean_size": 57.8}, "PBEsol against r²SCAN+rVV10": {"on_each_member's_sign": {"agree": 2, "disagree": 0}, "on_each_pair's_order": {"agree": 1, "disagree": 0}, "mean_difference": -4.45, "mean_absolute_difference_as_percent_of_the_mean_size": 9.8, "mean_absolute_difference_in_changes_between_members_as_percent_of_their_mean_size": 57.8}, "LDA against r²SCAN+rVV10": {"on_each_member's_sign": {"agree": 2, "disagree": 0}, "on_each_pair's_order": {"agree": 1, "disagree": 0}, "mean_difference": 5.15, "mean_absolute_difference_as_percent_of_the_mean_size": 11.3, "mean_absolute_difference_in_changes_between_members_as_percent_of_their_mean_size": 32.8}, "HSE06 against r²SCAN+rVV10": {"on_each_member's_sign": {"agree": 2, "disagree": 0}, "on_each_pair's_order": {"agree": 1, "disagree": 0}, "mean_difference": -6.35, "mean_absolute_difference_as_percent_of_the_mean_size": 14.0, "mean_absolute_difference_in_changes_between_members_as_percent_of_their_mean_size": 14.1}}}, {"quantity": "the barrier to uniform reversal across the cation planes, in meV per formula unit", "methods_and_checks": ["DFT, from structures that the learned potential PET-MAD proposed. Each semilocal functional has its own relaxations, and any other method is a single point on those of r²SCAN+rVV10. A film is a bulk cell, strained from its own composition's stress-free polar phase. A barrier is its top over the starting state, so it leaves out the larger climb from any lower structure on the way. Barriers have no measured values. The nearest checks against measurements follow, for r²SCAN+rVV10. The steepest slope of a uniform reversal's energy against its polarisation, on the route where it's least, against the coercive fields along c of (111) HfO2 films with Ce, Y or Zr: 7.7 times as large on 5 values (mark 50%). This missed our marks. Films switch by nuclei and moving walls."], "members": [{"member": "Hf0.5Zr0.5O2", "r²SCAN+rVV10": 156.4, "r²SCAN": 174.0, "PBEsol": 153.6, "LDA": 144.2, "HSE06": 188.9}, {"member": "HfO2", "r²SCAN+rVV10": 168.8, "r²SCAN": 187.2, "PBEsol": 166.1, "LDA": 156.2, "HSE06": 199.2}, {"member": "ZrO2", "r²SCAN+rVV10": 143.0, "r²SCAN": 160.2, "PBEsol": 140.8, "LDA": 131.0, "HSE06": 179.8}], "agreement": {"margin": 2.0, "all methods": {"on_each_member's_sign": {"agree": 3, "disagree": 0}, "on_each_pair's_order": {"agree": 3, "disagree": 0}}, "r²SCAN against r²SCAN+rVV10": {"on_each_member's_sign": {"agree": 3, "disagree": 0}, "on_each_pair's_order": {"agree": 3, "disagree": 0}, "mean_difference": 17.7, "mean_absolute_difference_as_percent_of_the_mean_size": 11.4, "mean_absolute_difference_in_changes_between_members_as_percent_of_their_mean_size": 4.7}, "PBEsol against r²SCAN+rVV10": {"on_each_member's_sign": {"agree": 3, "disagree": 0}, "on_each_pair's_order": {"agree": 3, "disagree": 0}, "mean_difference": -2.57, "mean_absolute_difference_as_percent_of_the_mean_size": 1.6, "mean_absolute_difference_in_changes_between_members_as_percent_of_their_mean_size": 2.3}, "LDA against r²SCAN+rVV10": {"on_each_member's_sign": {"agree": 3, "disagree": 0}, "on_each_pair's_order": {"agree": 3, "disagree": 0}, "mean_difference": -12.3, "mean_absolute_difference_as_percent_of_the_mean_size": 7.9, "mean_absolute_difference_in_changes_between_members_as_percent_of_their_mean_size": 2.3}, "HSE06 against r²SCAN+rVV10": {"on_each_member's_sign": {"agree": 3, "disagree": 0}, "on_each_pair's_order": {"agree": 3, "disagree": 0}, "mean_difference": 33.2, "mean_absolute_difference_as_percent_of_the_mean_size": 21.3, "mean_absolute_difference_in_changes_between_members_as_percent_of_their_mean_size": 24.8}}}, {"quantity": "the barrier on the lowest free path found, in meV per formula unit", "methods_and_checks": ["DFT, from structures that the learned potential PET-MAD proposed. Each semilocal functional has its own relaxations, and any other method is a single point on those of r²SCAN+rVV10. A film is a bulk cell, strained from its own composition's stress-free polar phase. A barrier is its top over the starting state, so it leaves out the larger climb from any lower structure on the way. On a free path the rows of atoms needn't reverse in step, so its barrier depends on the cell's size. The main method is r²SCAN+rVV10. The other methods have only the saddle that is highest in the main one. Barriers have no measured values. The nearest checks against measurements follow, for r²SCAN+rVV10. The steepest slope of a uniform reversal's energy against its polarisation, on the route where it's least, against the coercive fields along c of (111) HfO2 films with Ce, Y or Zr: 7.7 times as large on 5 values (mark 50%). This missed our marks. Films switch by nuclei and moving walls."], "members": [{"member": "Hf0.5Zr0.5O2", "note": "Its own record lists a doubt. In PET-MAD the free path passes through a structure 37 meV per formula unit below both polar states. The barrier that is given counts from the start, and the climb out of that structure is larger. The structure found as the free path's top lies no higher than an end of its path in HSE06 (8.6 meV per formula unit), so it's no top there, and isn't given as a barrier.", "r²SCAN+rVV10": 19.7, "r²SCAN": 12.0, "PBEsol": 13.7, "LDA": 22.1}, {"member": "HfO2", "note": "Not every route had a reversed state to search towards.", "r²SCAN+rVV10": 40.7, "r²SCAN": 35.7, "PBEsol": 36.7, "LDA": 42.7, "HSE06": 37.0}, {"member": "ZrO2", "note": "Not every route had a reversed state to search towards. Its own record lists a doubt. In PET-MAD the free path passes through a structure 24 meV per formula unit below both polar states. The barrier that is given counts from the start, and the climb out of that structure is larger. The structure found as the free path's top lies no higher than an end of its path in PBEsol (12.1 meV per formula unit) and HSE06 (10.1 meV per formula unit), so it's no top there, and isn't given as a barrier.", "r²SCAN+rVV10": 16.7, "r²SCAN": 11.1, "LDA": 19.4}], "agreement": {"margin": 2.0, "all methods": {"on_each_member's_sign": {"agree": 3, "disagree": 0}, "on_each_pair's_order": {"agree": 2, "disagree": 0, "too_close_to_tell": 1}}, "r²SCAN against r²SCAN+rVV10": {"on_each_member's_sign": {"agree": 3, "disagree": 0}, "on_each_pair's_order": {"agree": 2, "disagree": 0, "too_close_to_tell": 1}, "mean_difference": -6.1, "mean_absolute_difference_as_percent_of_the_mean_size": 23.7, "mean_absolute_difference_in_changes_between_members_as_percent_of_their_mean_size": 11.2}, "LDA against r²SCAN+rVV10": {"on_each_member's_sign": {"agree": 3, "disagree": 0}, "on_each_pair's_order": {"agree": 3, "disagree": 0}, "mean_difference": 2.37, "mean_absolute_difference_as_percent_of_the_mean_size": 9.2, "mean_absolute_difference_in_changes_between_members_as_percent_of_their_mean_size": 2.9}, "PBEsol against r²SCAN+rVV10": {"on_each_member's_sign": {"agree": 2, "disagree": 0}, "on_each_pair's_order": {"agree": 1, "disagree": 0}, "mean_difference": -5.0, "mean_absolute_difference_as_percent_of_the_mean_size": 16.6, "mean_absolute_difference_in_changes_between_members_as_percent_of_their_mean_size": 9.5}}}, {"quantity": "the polarisation that reverses by the tetragonal structure, in μC/cm²", "methods_and_checks": ["DFT, from structures that the learned potential PET-MAD proposed. Each semilocal functional has its own relaxations, and any other method is a single point on those of r²SCAN+rVV10. A film is a bulk cell, strained from its own composition's stress-free polar phase. The nearest checks against measurements follow, for r²SCAN+rVV10. The polarisation by the tetragonal route, against spontaneous ones inferred from Y-doped HfO2 films: 12% off on 3 values (mark 20%). This met our marks. That polarisation, against √3 times the remanent one of (111) HfO2 films with Ce, Y or Zr: 2.1 times as large on 5 values (mark 20%); the changes are 46% off; 2 of 2 go the right way. This missed our marks. A remanent value counts only the part of a film that is polar and switches."], "members": [{"member": "Hf0.5Zr0.5O2", "r²SCAN+rVV10": 39.4, "r²SCAN": 36.7, "PBEsol": 41.0, "LDA": 44.2}, {"member": "HfO2", "r²SCAN+rVV10": 40.5, "r²SCAN": 37.8, "PBEsol": 41.6, "LDA": 45.2}, {"member": "ZrO2", "note": "No value, as the reversed state relaxed to a structure nearer to the tetragonal phase."}], "agreement": {"margin": 0.3, "all methods": {"on_each_member's_sign": {"agree": 2, "disagree": 0}, "on_each_pair's_order": {"agree": 1, "disagree": 0}}, "r²SCAN against r²SCAN+rVV10": {"on_each_member's_sign": {"agree": 2, "disagree": 0}, "on_each_pair's_order": {"agree": 1, "disagree": 0}, "mean_difference": -2.7, "mean_absolute_difference_as_percent_of_the_mean_size": 6.8, "mean_absolute_difference_in_changes_between_members_as_percent_of_their_mean_size": 0.0}, "PBEsol against r²SCAN+rVV10": {"on_each_member's_sign": {"agree": 2, "disagree": 0}, "on_each_pair's_order": {"agree": 1, "disagree": 0}, "mean_difference": 1.35, "mean_absolute_difference_as_percent_of_the_mean_size": 3.4, "mean_absolute_difference_in_changes_between_members_as_percent_of_their_mean_size": 45.5}, "LDA against r²SCAN+rVV10": {"on_each_member's_sign": {"agree": 2, "disagree": 0}, "on_each_pair's_order": {"agree": 1, "disagree": 0}, "mean_difference": 4.75, "mean_absolute_difference_as_percent_of_the_mean_size": 11.9, "mean_absolute_difference_in_changes_between_members_as_percent_of_their_mean_size": 9.1}}}, {"quantity": "the polarisation that reverses across the cation planes, in μC/cm²", "methods_and_checks": ["DFT, from structures that the learned potential PET-MAD proposed. Each semilocal functional has its own relaxations, and any other method is a single point on those of r²SCAN+rVV10. A film is a bulk cell, strained from its own composition's stress-free polar phase. The nearest checks against measurements follow, for r²SCAN+rVV10. The polarisation by the tetragonal route, against spontaneous ones inferred from Y-doped HfO2 films: 12% off on 3 values (mark 20%). This met our marks. That polarisation, against √3 times the remanent one of (111) HfO2 films with Ce, Y or Zr: 2.1 times as large on 5 values (mark 20%); the changes are 46% off; 2 of 2 go the right way. This missed our marks. A remanent value counts only the part of a film that is polar and switches."], "members": [{"member": "Hf0.5Zr0.5O2", "r²SCAN+rVV10": 74.2, "r²SCAN": 76.1, "PBEsol": 72.8, "LDA": 71.6}, {"member": "HfO2", "r²SCAN+rVV10": 73.9, "r²SCAN": 75.7, "PBEsol": 73.0, "LDA": 71.4}, {"member": "ZrO2", "r²SCAN+rVV10": 74.9, "r²SCAN": 76.5, "PBEsol": 73.4, "LDA": 72.4}], "agreement": {"margin": 0.3, "all methods": {"on_each_member's_sign": {"agree": 3, "disagree": 0}, "on_each_pair's_order": {"agree": 2, "disagree": 0, "too_close_to_tell": 1}}, "r²SCAN against r²SCAN+rVV10": {"on_each_member's_sign": {"agree": 3, "disagree": 0}, "on_each_pair's_order": {"agree": 2, "disagree": 0, "too_close_to_tell": 1}, "mean_difference": 1.77, "mean_absolute_difference_as_percent_of_the_mean_size": 2.4, "mean_absolute_difference_in_changes_between_members_as_percent_of_their_mean_size": 30.0}, "PBEsol against r²SCAN+rVV10": {"on_each_member's_sign": {"agree": 3, "disagree": 0}, "on_each_pair's_order": {"agree": 2, "disagree": 0, "too_close_to_tell": 1}, "mean_difference": -1.27, "mean_absolute_difference_as_percent_of_the_mean_size": 1.7, "mean_absolute_difference_in_changes_between_members_as_percent_of_their_mean_size": 60.0}, "LDA against r²SCAN+rVV10": {"on_each_member's_sign": {"agree": 3, "disagree": 0}, "on_each_pair's_order": {"agree": 2, "disagree": 0, "too_close_to_tell": 1}, "mean_difference": -2.53, "mean_absolute_difference_as_percent_of_the_mean_size": 3.4, "mean_absolute_difference_in_changes_between_members_as_percent_of_their_mean_size": 10.0}}}]}